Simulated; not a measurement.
{"formula": "LiInO2", "space_group": "I4_1/amd", "property": "phonon spectrum", "method": {"name": "harmonic phonons by finite displacements in r²SCAN", "program": "The DFT code for the forces and phonopy 4.13 for the interpolation, with our own scripts for the force constants and sums", "known_error": "In our tests of r²SCAN on insulators without moments, the highest optical frequency at Γ, without any longitudinal shift, was typically 1.3% from the measured one (91 crystals) and the entropy at 298 K 1.2% (62), with nine in ten within about 6 and 4%, but one soft polar mode was 30% too low."}, "notes": ["The force constants are from frozen waves at 10 distinct wavevectors, on a superlattice that is at least 12 Å across.", "The LO–TO splitting is from Born charges and ε∞ found by perturbation theory with r²SCAN.", "The optical frequencies at Γ are without the shift of the longitudinal modes.", "The sums over the modes are given whether or not the crystal survives to each temperature, and leave out anharmonicity and thermal expansion.", "An instability between the calculated wavevectors could be missed, as could a weak one to a uniform strain.", "The Debye temperature is that of a Debye spectrum with the same mean frequency, and can lie far from the usual one, which rests on the sound waves.", "The dispersion's lines are in the reciprocal axes of the conventional cell, and run from Γ up to the wave that doubles the primitive cell. A point with * is interpolated, which is least sure for the lowest branches, and can make a real mode imaginary. At ζ = 0 the longitudinal modes have their shift for that direction.", "Wavevectors q are in the reciprocal axes of the conventional cell.", "The remaining notes are on the crystal's structure and ground state.", "The gap in r²SCAN is typically 20 to 30% too narrow, by our tests."], "structure": {"origin_choice": 2, "cell": {"a": 4.325, "c": 9.319}, "sites": [["Li", "4a", 0, 0.75, 0.125], ["In", "4b", 0, 0.25, 0.375], ["O", "8e", 0, 0.25, 0.141]], "relaxed_in": "r²SCAN", "starting_structure": "a calculated one from the Materials Project"}, "values": {"has_imaginary_modes": false, "highest_frequency_cm-1": 672, "optical_frequencies_at_gamma_cm-1": [130, 139, 145, 145, 221, 221, 223, 223, 265, 326, 326, 333, 349, 349, 376, 408, 498, 509, 509, 562, 562], "highest_longitudinal_frequency_at_gamma_cm-1": 672, "frequencies_at_zone_boundary_cm-1": {"q = (1/2, 0, 1/2)": [69, 108, 132, 157, 159, 161, 211, 227, 232, 236, 273, 280, 319, 321, 334, 360, 365, 398, 436, 464, 498, 563, 582, 632], "q = (1/2, 1/2, 0)": [85, 85, 144, 144, 177, 177, 193, 193, 200, 200, 292, 292, 339, 339, 360, 360, 433, 433, 436, 436, 456, 456, 629, 629], "q = (0, 0, 1)": [87, 87, 121, 121, 128, 128, 171, 171, 213, 213, 229, 229, 308, 308, 364, 364, 397, 397, 496, 496, 532, 532, 570, 570]}, "dispersion_cm-1": {"(ζ, 0, 0)": {"ζ = 0": [0, 0, 0, 130, 139, 145, 145, 221, 221, 223, 265, 322, 326, 333, 349, 349, 353, 376, 408, 498, 509, 562, 562, 672], "ζ = 1/4*": [65, 69, 95, 126, 150, 156, 192, 228, 230, 241, 255, 305, 324, 326, 337, 352, 366, 387, 408, 488, 504, 563, 570, 657], "ζ = 1/2": [88, 92, 106, 140, 162, 210, 219, 226, 232, 236, 258, 271, 319, 321, 349, 354, 360, 405, 424, 469, 498, 563, 583, 632], "ζ = 3/4*": [73, 85, 102, 146, 161, 179, 190, 193, 221, 233, 235, 242, 311, 315, 363, 364, 377, 409, 437, 485, 496, 565, 578, 606], "ζ = 1": [87, 87, 121, 121, 128, 128, 171, 171, 213, 213, 229, 229, 308, 308, 364, 364, 397, 397, 496, 496, 532, 532, 570, 570]}, "(ζ, ζ, 0)": {"ζ = 0": [0, 0, 0, 130, 139, 145, 145, 221, 221, 223, 265, 322, 326, 333, 349, 349, 353, 376, 408, 498, 509, 562, 562, 672], "ζ = 1/8*": [38, 48, 89, 124, 133, 164, 168, 213, 219, 243, 260, 317, 328, 330, 336, 348, 365, 395, 401, 483, 507, 552, 575, 668], "ζ = 1/4": [67, 78, 127, 143, 152, 183, 186, 199, 207, 246, 282, 301, 319, 331, 342, 359, 388, 396, 428, 449, 496, 519, 598, 659], "ζ = 3/8*": [82, 84, 148, 155, 168, 174, 184, 191, 203, 224, 290, 299, 328, 336, 344, 373, 411, 421, 430, 442, 471, 477, 616, 643], "ζ = 1/2": [85, 85, 144, 144, 177, 177, 193, 193, 200, 200, 292, 292, 339, 339, 360, 360, 433, 433, 436, 436, 456, 456, 629, 629]}, "(0, 0, ζ)": {"ζ = 0": [0, 0, 0, 130, 145, 145, 221, 221, 223, 223, 233, 265, 326, 326, 349, 349, 376, 408, 498, 509, 509, 562, 562, 563], "ζ = 1/4*": [32, 32, 35, 134, 143, 143, 219, 219, 224, 225, 225, 251, 322, 322, 352, 352, 377, 411, 499, 507, 507, 561, 564, 564], "ζ = 1/2": [59, 59, 66, 138, 138, 143, 203, 215, 216, 216, 227, 227, 316, 316, 358, 358, 381, 414, 502, 502, 505, 556, 566, 566], "ζ = 3/4*": [79, 79, 92, 131, 131, 147, 177, 182, 214, 214, 229, 229, 310, 310, 362, 362, 388, 408, 497, 497, 517, 546, 569, 569], "ζ = 1": [87, 87, 121, 121, 128, 128, 171, 171, 213, 213, 229, 229, 308, 308, 364, 364, 397, 397, 496, 496, 532, 532, 570, 570]}}, "density_of_states": {"bin_width_cm-1": 40, "percent_of_modes": [0, 3, 6, 9, 11, 11, 4, 7, 11, 7, 7, 6, 5, 2, 3, 5, 1]}, "mean_frequency_cm-1": 310, "mean_frequency_by_element_cm-1": {"Li": 288, "In": 181, "O": 386}, "debye_temperature_of_the_mean_frequency_K": 595, "widest_gap_cm-1": 0, "zero_point_energy_meV_per_atom": 57.7, "vibrational_free_energy_meV_per_atom": {"50 K": 57, "100 K": 56, "200 K": 46, "298 K": 28, "600 K": -65, "1000 K": -245}, "vibrational_entropy_J_per_K_mol_atoms": {"50 K": 1.2, "100 K": 5.1, "200 K": 13.8, "298 K": 21.2, "600 K": 36.8, "1000 K": 49.1}, "isochoric_heat_capacity_J_per_K_mol_atoms": {"50 K": 2.9, "100 K": 8.7, "200 K": 16.6, "298 K": 20.3, "600 K": 23.6, "1000 K": 24.4}, "isochoric_specific_heat_at_298_K_J_per_g_K": 0.528, "mean_on_site_force_constant_N_per_m": {"Li": 39, "In": 292, "O": 161}, "rms_displacement_along_one_axis_at_298_K_Å": {"Li": 0.173, "In": 0.068, "O": 0.089}, "rms_displacement_along_one_axis_at_0_K_Å": {"Li": 0.104, "In": 0.033, "O": 0.059}, "rms_displacement_by_axis_at_298_K_Å": {"Li": {"c": 0.248, "perpendicular to c": 0.119}, "In": {"c": 0.074, "perpendicular to c": 0.065}, "O": {"c": 0.096, "perpendicular to c": 0.085}}}, "ground_state": {"method": "r²SCAN", "program": "dft", "energy_above_hull_meV_per_atom": 0, "magnetic_order": "none"}, "notes_on_the_results": {"notes": ["The zone's boundary is listed only where a wave doubles the cell. The softest mode there has 62% of its kinetic energy on In, 23% on Li and 15% on O, and moves the atoms mostly along c. Li moves furthest.", "The spectrum has no gap wider than 6 cm⁻¹."]}, "run_times": {"this_property": ["r²SCAN single point, 7 runs (8 atoms, 256 k-points): 7 to 25 s each on 4 vCPUs (AMD EPYC), summing to 2.0 min.", "r²SCAN single point, 35 runs: from 7 s (16 atoms, 128 k-points) to 17 s (32 atoms, 64 k-points) on 16 vCPUs (AMD EPYC), summing to 7.3 min.", "r²SCAN DFPT permittivity and Born charges with their ground state (8 atoms, 128 k-points, further k-points of its own for the field's response): 11 s on 4 vCPUs (Intel Xeon).", "phonopy, phonon spectrum and thermal properties from given force constants (8 atoms): 3 s on 4 vCPUs (Intel Xeon).", "phonopy, phonon density of states from given force constants (8 atoms): 2 s on 4 vCPUs (Intel Xeon).", "phonopy, phonon dispersion from given force constants (8 atoms): 1 s on 4 vCPUs (Intel Xeon).", "Together these used 2.1 vCPU-hours."]}}